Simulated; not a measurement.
{"formula": "W10GeSi5", "space_group": "I422", "property": "orbital make-up of the electronic states", "method": {"name": "r²SCAN, with Löwdin's projections of the states", "program": "our DFT code", "known_error": "In our tests on 61 crystals, our DFT code and VASP agreed within 0.05 eV on a centre and 1 point on a share nine times in ten, but another choice of orbitals often changes a share by 10 to 60% of itself, and typically moves a centre by 0.1 eV, or by 0.3 for an early metal's d and 0.7 for a metal's p."}, "notes": ["Our DFT code projects the states on free atoms' orbitals, made orthogonal by Löwdin's method, and our own script averages over energy, so counts and shares are approximate.", "A shell's centre is the mean energy of the middle 80% of its filled states, over all its element's atoms, and its marks are the means around their 10% and 90% points. Its count includes its share of the bonds, so a formally empty shell has one too.", "Energies are from the Fermi level, and states are counted down to −17 eV. A shell may have gaps between its marks, so its centre is a mean and needn't be a level. Weight in a distant band can pull a mark far out, and the centre too.", "Densities of states are of both spins, and are converged to about 5%, except beside narrow peaks and in dips. Those at the Fermi level are averaged over about 0.1 eV, so beside a steep edge they take in its tail.", "The rest of the states lies in shells that aren't named, such as most elements' outer s, or in no orbital, as between the atoms. Most metals' empty p shells aren't projected on, so their neighbours' counts and shares take in part of that weight.", "These states are calculated without spin–orbit coupling, which would split W 5d."], "structure": {"cell": {"a": 9.657, "c": 4.953}, "sites": [["W", "4c", 0, 0.5, 0], ["W", "16k", 0.0761, 0.2267, 0.7476], ["Ge", "2a", 0, 0, 0], ["Si", "2b", 0, 0, 0.5], ["Si", "8j", 0.3321, 0.8321, 0.25]], "relaxed_in": "r²SCAN", "starting_structure": "a calculated one from the Alexandria database"}, "values": {"filled_shells": {"W 5d": {"electrons_per_atom": 5.2, "centre_eV": -3.51, "lower_mark_eV": -7.1, "upper_mark_eV": -0.9}, "Ge 4s": {"electrons_per_atom": 1.2, "centre_eV": -11.2, "lower_mark_eV": -13.4, "upper_mark_eV": -5.5}, "Ge 4p": {"electrons_per_atom": 2.9, "centre_eV": -5.73, "lower_mark_eV": -9.9, "upper_mark_eV": -2.6}, "Si 3p": {"electrons_per_atom": 2.8, "centre_eV": -5.14, "lower_mark_eV": -8.1, "upper_mark_eV": -2.5}}, "states_at_the_fermi_level_per_eV_per_atom": 0.46, "mean_states_per_eV_per_atom_in_ranges_from_the_fermi_level": {"−1.5 to 0 eV": 0.41, "−0.3 to 0 eV": 0.38, "0 to 0.3 eV": 0.7, "0 to 1.5 eV": 0.64}, "shares_at_the_fermi_level_percent": {"W 5d": 87, "Si 3p": 5, "Ge 4p": 1, "the rest": 8}, "states_at_the_fermi_level_per_eV_per_atom_of_its_element": {"W 5d": 0.63, "Ge 4s": 0.009, "Ge 4p": 0.055, "Si 3p": 0.066}}, "ground_state": {"method": "r²SCAN", "program": "our DFT code", "energy_above_hull_meV_per_atom": 68, "magnetic_order": "none"}, "notes_on_the_results": {"notes": ["Within 1.5 eV of the Fermi level the density of states, per eV and atom and averaged over about 0.1 eV, is highest (0.78) at +0.45 eV. Within 1.5 eV of the Fermi level it is lowest (0.34) at −1.40 eV."]}, "run_times": {"this_property": ["Our DFT code, r²SCAN single point with density of states (16 atoms, 8×8×8 k-mesh, 15×15×15 k-mesh for the density of states): 3.1 min on 16 vCPUs (Intel Xeon)."]}}